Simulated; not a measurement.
{"formula": "Gd3Cu3Sb4", "space_group": "I-43d", "property": "Mössbauer parameters", "of": {"nucleus": "155Gd"}, "method": {"name": "r²SCAN", "program": "dft", "known_error": "In our tests its isomer shifts missed 17 measured ones by 0.02 mm/s on average, of a range of 0.7."}, "notes": ["The parameters are for atoms at rest. Velocities are for the γ ray of 86.5 keV. The coupling is eQVzz, for the ground level's tabulated quadrupole moment Q of +1270 mb (Stone, IAEA, INDC(NDS)-0833, 2021).", "The isomer shift is against a source in SmPd₃, from the density at the nucleus by a straight line that is fitted to the measured shifts of 17 sites. Thirteen of those sites are in closely related silicides, and none is in an oxide. In our tests on three metals, Vzz was 0.4 to 1.6 times the measured one.", "Spin–orbit coupling is left out, which can move the gradients at and beside Gd and Sb. In our tests it moved some heavy elements' by next to nothing, and Bi's in Bi₂Se₃ by over half.", "The gradients are those of the magnetic state, whose order, uneven filling of the orbitals or slight distortion can give a site a gradient or an asymmetry that the structure's symmetry forbids.", "The remaining notes are on the crystal's structure and ground state.", "r²SCAN can choose the wrong magnetic order, or give one to a crystal that really has none."], "caution": "The crystal's structure or ground state is in some doubt; see the notes after the results.", "structure": {"cell": {"a": 9.616}, "sites": [["Gd", "12a", 0.375, 0, 0.25], ["Cu", "12b", 0.875, 0, 0.25], ["Sb", "16c", 0.0784, 0.0784, 0.0784]], "relaxed_in": "r²SCAN", "starting_structure": "a calculated one from the Materials Project"}, "values": {"sites": {"Gd": {"isomer_shift_mm_per_s": 0.58, "quadrupole_coupling_mm_per_s": 2.95, "Vzz_1e21_V_per_m2": 6.69, "asymmetry": 0.01, "Vzz_axis": "along ⟨100⟩"}}}, "ground_state": {"method": "r²SCAN", "program": "dft", "energy_above_hull_meV_per_atom": 0, "magnetic_order": "ferrimagnetic", "kind_of_order_is_decided_in_this_method": false}, "notes_on_the_results": {"notes": ["No hyperfine field is given, since in our tests at Eu and Gd its contact part was 3 to 8 times the whole measured field.", "The remaining notes are on the crystal's structure and ground state.", "The magnetic order is undecided, since the lowest states are too close to rank with confidence.", "The ground state's band edges weren't searched for again with spin–orbit coupling, so its gap with that may be too wide.", "In r²SCAN, a gap as narrow as this crystal's is often half the real one, or less."]}, "run_times": {"this_property": ["r²SCAN single point with electric field gradients (20 atoms, 108 k-points, spin-polarised): 1.9 min on 16 vCPUs (AMD EPYC)."]}}